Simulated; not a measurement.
{"formula": "GdIr2", "space_group": "Fd-3m", "property": "relaxed structure and ground state", "method": {"name": "vdW-DF3-opt2", "program": "VASP 6.6.1", "in_general": "The crystal is relaxed with density functional theory in VASP, a plane-wave PAW code, using vdW-DF3-opt2, a nonlocal van der Waals functional, with spin. DFT starts from a learned potential's guess (PET-MAD or PET-OMat) where that lies near the starting structure, and from the starting structure too where the guess goes far. A few collinear magnetic orders are tried wherever a moment survives, and the relaxation keeps the starting symmetry unless such an order lowers it. All this is at 0 K, for perfectly ordered crystals, without zero-point energy, spin–orbit coupling or a Hubbard U. VASP gives the energies, forces and stresses, and our own optimiser moves the atoms and the cell, with the stress corrected for the finite cutoff."}, "caution": "Some of these results are doubtful; see the notes after them.", "values": {"volume_Å3_per_atom": 18.0, "density_g_per_cm3": 16.66, "formation_energy_eV_per_atom": -0.795, "band_gap_eV": 0.0, "magnetic_order": "ferromagnetic", "net_spin_moment_μB_per_formula_unit": 7.02, "largest_atomic_spin_moment_μB": 6.97}, "structure": {"origin_choice": 2, "cell": {"a": 7.56}, "sites": [["Gd", "8a", 0.125, 0.125, 0.125], ["Ir", "16d", 0.5, 0.5, 0.5]], "relaxed_in": "vdW-DF3-opt2", "starting_structure": "a measured one from the Crystallography Open Database", "before_relaxation": {"space_group": "Fd-3m", "origin_choice": 2, "cell": {"a": 7.55}, "sites": [["Gd", "8a", 0.125, 0.125, 0.125], ["Ir", "16d", 0.5, 0.5, 0.5]]}}, "measured": ["Measured at an unlisted temperature: a = 7.550 Å (Compton and Matthias, Acta Crystallographica 12, 651, 1959; COD 2310173). The relaxed volume is 0.4% larger."], "notes_on_the_results": {"notes": ["Relaxed GdIr₂: space group Fd-3m, 6 atoms in the primitive cell, 18.00 Å³ per atom, 16.66 g/cm³", "Neighbours: Gd has 12 Ir at 3.13 Å and 4 Gd at 3.27 Å. Ir has 6 Ir at 2.67 Å and 6 Gd at 3.13 Å [icosahedron].", "Formation energy: −0.795 eV per atom, from hcp Gd (space group P6_3/mmc, antiferromagnetic in vdW-DF3-opt2, unlike the real metal) and fcc Ir (space group Fm-3m).", "Magnetism: undecided, since the lowest states are too close to rank with confidence. One has opposed spins and no net moment, and the results here are for another, which is ferromagnetic, with a net moment of 7.02 μB per formula unit (μ₀M = 1.516 T). The moments within atomic spheres, whose radii are about 0.4 of each atom's shortest bond and so grow with it, are Gd 6.97 μB.", "This is the lowest state found from five collinear starts. On the structure relaxed from parallel spins, rougher runs with fewer k-points give the states these energies in meV per Gd, by the share of Gd–Gd pairs that are opposed: parallel, 0; 3/4 at 3.27 Å, +4.9; half at 3.27 Å, +5.8; 1/4 at 3.27 Å, +6.7; all at 3.27 Å, +8.2. With the full k-points, and relaxed only where that promised a gain, the best other state lies 5.2 meV per Gd higher.", "Band gap (vdW-DF3-opt2): none, so it is a metal. The density of states at the Fermi level, averaged over about 0.1 eV, is 0.47 per eV per atom. Its spin polarisation is 4%, in favour of the majority spin."]}, "run_times": {"this_calculation": ["VASP, vdW-DF3-opt2 single point, 9 runs (spin-polarised): from 31 s (6 atoms, 4×4×4 k-mesh, light settings) to 11 min (12 atoms, 256 k-points) on 16 vCPUs, summing to 31 min.", "The learned potential PET-OMat, finite-difference Hessian to precondition DFT's relaxation (6 atoms): 9 s on 4 vCPUs (AMD EPYC).", "VASP, vdW-DF3-opt2 relaxation (6 atoms, 6×6×6 k-mesh, spin-polarised, 2 steps): 2.6 min on 16 vCPUs (Intel Xeon).", "VASP, vdW-DF3-opt2 single point with band energies (6 atoms, 8×8×8 k-mesh, bands at 45 k-points, spin-polarised): 2.7 min on 16 vCPUs (Intel Xeon).", "Together these used 9.6 vCPU-hours."]}}